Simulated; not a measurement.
{"formula": "ZrNi4P2", "space_group": "P4_2/mnm", "property": "phonon-limited electrical resistivity", "method": {"name": "Harmonic phonons and their coupling to the electrons by linear response in r²SCAN, without spin–orbit coupling, and then the Boltzmann equation, whose result our own script scales to the converged plasma energy", "program": "dft", "known_error": "In our tests it gave 0.35 to 1.6 times the measured resistivities of 37 compounds, and typically 0.85 times."}, "notes": ["The mesh of phonons stands for a supercell 12 Å wide. The electrons' smearing of 0.4 eV, with which the phonons were calculated, can hide a weak charge-density wave. For the sums over the Fermi surface, the phonons and their coupling were interpolated onto a much denser mesh.", "The resistivity that is given without an axis is the inverse of the conductivity's mean over directions, the mean free path is a mean too, and the plasma energy a root mean square.", "Spin fluctuations are left out, and if they are strong here they would add to the resistivity.", "In our tests on 20 superconductors, λ in r²SCAN was typically 1.5 times the value inferred from experiment."], "caution": "Some of these results are doubtful; see the notes after them.", "structure": {"cell": {"a": 6.895, "c": 3.546}, "sites": [["Zr", "2a", 0, 0, 0], ["Ni", "8i", 0.1656, 0.5843, 0], ["P", "4f", 0.2803, 0.2803, 0]], "relaxed_in": "r²SCAN", "starting_structure": "a calculated one from the Materials Project"}, "values": {"resistivity_300K_microohm_cm": 43, "resistivity_by_axis_300K_microohm_cm": {"a": 47, "c": 37}, "resistivity_rise_300K_percent_per_K": 0.38, "resistivity_77K_microohm_cm": 5.1, "resistivity_of_8nm_wire_along_best_of_three_axes_300K_microohm_cm": 49, "current_weighted_mean_free_path_300K_nm": 3.2, "drude_lifetime_300K_fs": 10, "electronic_thermal_conductivity_by_wiedemann_franz_300K_W_per_m_K": 17, "plasma_energy_eV": 3.4, "plasma_energy_by_axis_eV": {"a": 3.2, "c": 3.6}, "root_mean_square_fermi_speed_1e6_m_per_s": 0.24, "states_of_both_spins_at_fermi_level_per_eV_per_atom": 0.88, "electron_phonon_coupling_lambda": 0.42, "transport_electron_phonon_coupling": 0.45, "phonon_energy_below_which_half_of_the_transport_coupling_lies_meV": 21, "phonon_energy_below_which_half_of_the_resistivity_at_77K_lies_meV": 18}, "ground_state": {"method": "r²SCAN", "program": "dft", "energy_above_hull_meV_per_atom": 0, "magnetic_order": "none"}, "notes_on_the_results": {"notes": ["The density of states is averaged over much less than 0.1 eV, and a mean over that range differs from it.", "In μΩ cm, the resistivity is 1207 times the transport coupling, λ_tr, over the square of the plasma energy in eV, times 0.92 for how fully 300 K excites the phonons, and times 0.97 for the rest: the current favours the states that scatter least, and the bands change within kT of the Fermi level. The rise with temperature and the value at 77 K are by Ziman's formula, which at 77 K lay 10 to 80% above the full Boltzmann equation in our tests.", "The wire is a square one along c, the best of three directions at right angles, whose walls scatter every electron diffusely. Wires in other directions may differ: in our two tests on cubic metals, they gave up to 7% more in NiAl, and about twice as much in ReO₃.", "The mean free path isn't scaled to the converged plasma energy, and its convergence with the mesh for the Fermi surface wasn't checked. With an eighth of the points on the mesh for the Fermi surface, the resistivity comes out within 1%, and the wire's differs by under 1%. The full mesh's density of states is within 3% of the converged one. The phonons' own mesh wasn't refined. At q = (0.5, 0, 0) and q = (0.5, 0, 0.5) in the reciprocal axes of the cell that is given, where a distortion would double the primitive cell, the phonons are merely interpolated, so an instability there could be missed."]}, "run_times": {"this_property": ["r²SCAN single point, 2 runs (14 atoms): 8 s (72 k-points) and 24 s (504 k-points) on 4 vCPUs (AMD EPYC).", "r²SCAN relaxation (14 atoms, 216 k-points, 3 steps): 7 s on 16 vCPUs (AMD EPYC).", "r²SCAN DFPT electron–phonon coupling with its ground state, Boltzmann resistivity and Eliashberg equations (14 atoms, 216 k-points, 8-point q-mesh, 4,096-point fine k- and q-mesh): 69 min on 60 vCPUs (Intel Xeon).", "Together these used 69 vCPU-hours."]}}